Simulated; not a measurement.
{"formula": "Bi4Te2O9Br2", "space_group": "P4mm", "property": "orbital make-up of the electronic states", "method": {"name": "r²SCAN+rVV10, with Löwdin's projections of the states", "program": "our DFT code", "known_error": "In our tests on 61 crystals, our DFT code and VASP agreed within 0.05 eV on a centre and 1 point on a share nine times in ten, but another choice of orbitals often changes a share by 10 to 60% of itself, and typically moves a centre by 0.1 eV, or by 0.3 for an early metal's d and 0.7 for a metal's p."}, "notes": ["Our DFT code projects the states on free atoms' orbitals, made orthogonal by Löwdin's method, and our own script averages over energy, so counts and shares are approximate.", "A shell's centre is the mean energy of the middle 80% of its filled states, over all its element's atoms, and its marks are the means around their 10% and 90% points. Its count includes its share of the bonds, so a formally empty shell has one too.", "What a shell has below the lowest energy that is counted, as in the 2s bands of N, O and F, is left out, so its count can be short.", "Energies are from the valence-band top, and states are counted down to −12 eV, or −17 for Bi 6s and Te 5s. A shell may have gaps between its marks, so its centre is a mean and needn't be a level. Weight in a distant band can pull a mark far out, and the centre too.", "The shares of the highest filled and the lowest empty state are means over any states that are degenerate with them. Those within 0.3 eV can differ, since a flatter band nearby can outweigh that state.", "The rest of the states lies in shells that aren't named, such as most elements' outer s, or in no orbital, as between the atoms.", "These states are calculated without spin–orbit coupling, which would split Bi 6p, Br 4p and Te 5p.", "The remaining notes are on the crystal's structure and ground state.", "Without spin–orbit coupling, a wide gap in r²SCAN+rVV10 of an oxide of Bi is typically within about 10% of the measured edge of absorption.", "With spin–orbit coupling a gap in r²SCAN+rVV10 is usually too narrow, so it needn't be nearer the real one than the gap without."], "caution": "The crystal's structure or ground state is in some doubt; see the notes after the results.", "values": {"filled_shells": {"Bi 6s": {"electrons_per_atom": 1.8, "centre_eV": -8.27, "lower_mark_eV": -10.2, "upper_mark_eV": -0.9}, "Bi 6p": {"electrons_per_atom": 1.3, "centre_eV": -3.68, "lower_mark_eV": -5.2, "upper_mark_eV": -1.6}, "Te 5s": {"electrons_per_atom": 1.4, "centre_eV": -8.6, "lower_mark_eV": -11.4, "upper_mark_eV": -1.1}, "Te 5p": {"electrons_per_atom": 1.9, "centre_eV": -4.46, "lower_mark_eV": -6.9, "upper_mark_eV": -1.2}, "Br 4p": {"electrons_per_atom": 5.5, "centre_eV": -1.47, "lower_mark_eV": -3.4, "upper_mark_eV": -0.6}, "O 2p": {"electrons_per_atom": 5.0, "centre_eV": -2.74, "lower_mark_eV": -6.5, "upper_mark_eV": -0.7}}, "shares_within_0.3_eV_of_the_valence_band_top_percent": {"O 2p": 57, "Br 4p": 21, "Bi 6s": 10, "Te 5s": 5, "Te 5p": 4, "Bi 6p": 2, "the rest": 2}, "shares_within_0.3_eV_of_the_conduction_band_bottom_percent": {"Te 5p": 36, "Bi 6p": 33, "O 2p": 8, "Te 5s": 2, "Br 4p": 2, "Bi 6s": 1, "the rest": 18}, "shares_of_the_highest_filled_state_percent": {"O 2p": 61, "Br 4p": 13, "Te 5s": 10, "Te 5p": 8, "Bi 6s": 5, "Bi 6p": 1, "the rest": 1}, "shares_of_the_lowest_empty_state_percent": {"Bi 6p": 57, "Te 5p": 14, "O 2p": 5, "Te 5s": 3, "Bi 6s": 3, "the rest": 17}}, "structure": {"cell": {"a": 5.498, "c": 9.34}, "sites": [["Bi", "1a", 0, 0, 0], ["Bi", "1b", 0.5, 0.5, 0.0147], ["Bi", "2c", 0.5, 0, 0.7402], ["Te", "1a", 0, 0, 0.4912], ["Te", "1b", 0.5, 0.5, 0.442], ["Br", "2c", 0.5, 0, 0.2028], ["O", "1a", 0, 0, 0.6902], ["O", "4d", 0.257, 0.257, 0.8843], ["O", "4d", 0.2697, 0.2697, 0.5369]], "relaxed_in": "r²SCAN+rVV10", "starting_structure": "a calculated one from the Materials Project"}, "ground_state": {"method": "r²SCAN+rVV10", "program": "our DFT code", "energy_above_hull_meV_per_atom": 31, "magnetic_order": "none"}, "notes_on_the_results": {"notes": ["The remaining notes are on the crystal's structure and ground state.", "Learned potentials relaxed some other structures of this formula and put them higher, and DFT didn't calculate them, so one may still be lower."]}, "run_times": {"this_property": ["Our DFT code, r²SCAN+rVV10 single point with density of states (17 atoms, 75 k-points, 600-point k-mesh for the density of states): 60 s on 16 vCPUs (Intel Xeon)."]}}